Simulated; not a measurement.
{"formula": "CaPdTe", "space_group": "P6_3/mmc", "property": "lattice thermal conductivity", "of": {"temperature_K": 300}, "method": {"name": "the phonons' Boltzmann equation with three-phonon, four-phonon and isotope scattering but none by electrons, and wave-like tunnelling between branches, on forces from r²SCAN", "program": "The DFT code, phono3py 4.13 and FourPhonon 1.3, with our own scripts for the force constants", "known_error": "In our test of r²SCAN near 300 K on 7 crystals with such strongly damped phonons, it was typically a factor of 1.4 from the measured value, and mostly too low. None of those was a metal or a magnet, or held hydrogen."}, "notes": ["The crystal is taken as perfectly ordered, and any mixing of its elements on one kind of site, as in a solid solution, would usually lower the conductivity, and greatly if their masses differ widely.", "The conductivity is a mean over directions, for the perfect lattice as it is at 0 K, whether or not that survives to this temperature.", "The force constants were fitted to the forces in 92 randomly displaced supercells, without the long-range forces of Born charges, which need a gap.", "In r²SCAN the crystal has no gap, or one of under 0.1 eV. Heat that electrons carry, which is most of a good metal's, is left out, and so is their scattering of phonons. In our test, InAs, InSb and black phosphorus, whose calculated gaps are under 0.1 eV, came within 13% of their measured conductivities. Cu, TiC and θ-TaN came within 15% of the lattice's part in published calculations that have that scattering, but W was 4 times as high. Al was about 2 to 3.5 times as high as published even without it. TiN, HfN, TaC and NbC, which were checked for their high values, were 4 to 9 times as high as published lattice parts.", "The strongest bonds set the cubic forces' share, which says little of a loosely held atom.", "The carriers' medians are weighted by the heat that each mode carries, and that of the free path needn't be the product of the other two. These medians follow whichever modes still carry the heat, so more scattering can raise them.", "Branches are counted from the lowest at each wavevector.", "The phonons' mesh has 2,025 wavevectors, and a listed mode's share of the heat is that of all its equivalent wavevectors together. The modes nearest Γ also stand for the longer waves that the mesh misses, so their shares, and those of the lowest frequencies, depend on the mesh. The four-phonon rates are sampled at random, so the lifetime and share of a mode that is scattered mostly that way can be far off.", "Tunnelling between branches is in the conductivity, and is left out of the shares of the heat and of the medians.", "The heat capacity and the diffusivity too are the vibrations' alone.", "The supercells' electrons are smeared by 0.2 eV, which weakens any anomaly that comes from the Fermi surface.", "Wavevectors q are in the reciprocal axes of the conventional cell.", "The values leave out spin–orbit coupling."], "caution": "Some of these results are doubtful; see the notes after them.", "structure": {"cell": {"a": 4.58, "c": 7.959}, "sites": [["Ca", "2a", 0, 0, 0], ["Pd", "2c", "1/3", "2/3", 0.25], ["Te", "2d", "1/3", "2/3", 0.75]], "relaxed_in": "r²SCAN", "starting_structure": "a calculated one, made by putting other elements into a structure from the Materials Project or the Crystallography Open Database and relaxing it with the learned potential PET-OMat"}, "values": {"conductivity_W_per_m_K": 1.2, "conductivity_by_axis_W_per_m_K": {"a": 1.4, "b": 1.4, "c": 0.74}, "isotopically_pure_conductivity_W_per_m_K": 1.2, "conductivity_in_100_nm_grains_W_per_m_K": 0.98, "conductivity_by_axis_within_one_100_nm_grain_W_per_m_K": {"a": 1.1, "b": 1.1, "c": 0.67}, "frequency_below_which_heat_is_carried_in_100_nm_grains_cm-1": {"50%": 43, "90%": 132}, "percent_of_heat_by_the_lowest_three_branches_in_100_nm_grains": 46, "lattice_thermal_diffusivity_mm2_per_s": 0.7, "isochoric_heat_capacity_MJ_per_m3_K": 1.67, "heat_carriers": {"median_free_path_nm": 7.7, "median_speed_km_per_s": 1.6, "median_lifetime_ps": 4.3, "percent_of_heat_capacity_that_carries_half_the_heat": 2.2}, "frequency_below_which_heat_is_carried_cm-1": {"50%": 39, "90%": 109}, "percent_of_heat_by_frequency_cm-1": {"0 to 20": 12, "20 to 40": 39, "40 to 60": 22, "60 to 80": 10, "80 to 100": 5, "100 to 120": 2, "120 to 140": 2, "140 to 160": 4, "over 160": 3}, "percent_of_heat_by_branch": {"1": 23, "2": 17, "3": 5, "4": 21, "5": 5, "6": 4, "7 to 18": 25}, "modes_that_carry_the_most_heat": [{"branch": 4, "at": "q = (1/15, 0, 0)", "equivalent_wavevectors": 6, "frequency_cm-1": 25, "speed_km_per_s": 4.4, "lifetime_ps": 34, "percent_of_heat": 9.8}, {"branch": 4, "at": "q = (1/15, 0, 1/9)", "equivalent_wavevectors": 12, "frequency_cm-1": 28, "speed_km_per_s": 3.9, "lifetime_ps": 13, "percent_of_heat": 5.2}, {"branch": 1, "at": "q = (1/15, 0, 0)", "equivalent_wavevectors": 6, "frequency_cm-1": 9, "speed_km_per_s": 1.6, "lifetime_ps": 48, "percent_of_heat": 1.8}, {"branch": 1, "at": "q = (1/15, 0, 1/9)", "equivalent_wavevectors": 12, "frequency_cm-1": 12, "speed_km_per_s": 1.6, "lifetime_ps": 27, "percent_of_heat": 1.7}, {"branch": 2, "at": "q = (1/15, 0, 0)", "equivalent_wavevectors": 6, "frequency_cm-1": 10, "speed_km_per_s": 1.7, "lifetime_ps": 32, "percent_of_heat": 1.4}, {"branch": 6, "at": "q = (2/15, 1/15, 1/9)", "equivalent_wavevectors": 24, "frequency_cm-1": 63, "speed_km_per_s": 3.2, "lifetime_ps": 3.5, "percent_of_heat": 1.4}, {"branch": 5, "at": "q = (2/15, 0, 1/9)", "equivalent_wavevectors": 12, "frequency_cm-1": 49, "speed_km_per_s": 3.8, "lifetime_ps": 4.1, "percent_of_heat": 1.2}, {"branch": 2, "at": "q = (1/15, 0, 1/9)", "equivalent_wavevectors": 12, "frequency_cm-1": 15, "speed_km_per_s": 1.9, "lifetime_ps": 13, "percent_of_heat": 1.2}], "heat_capacity_weighted_anharmonic_linewidth_percent_of_frequency": 5.5, "cubic_forces_at_classical_thermal_displacements_percent_of_harmonic": 26, "four_phonon_percent_of_heat_carrying_phonons_scattering": 25, "tunnelling_percent_of_conductivity": 10}, "ground_state": {"method": "r²SCAN", "program": "dft", "energy_above_hull_meV_per_atom": 79, "magnetic_order": "none"}, "notes_on_the_results": {"notes": ["The conductivity would be 38% higher without four-phonon scattering, and 3% lower in the relaxation-time approximation.", "Our own correction for the longest sound waves, which phono3py's mesh samples poorly, gives 9% of the conductivity.", "The grains' walls are taken to scatter every phonon. The conductivity in grains includes 0.12 W/(m K) of tunnelling, which was calculated again with the walls' scattering added to the modes' widths. The values by axis within one grain include tunnelling.", "Tunnelling isn't calculated again for the mean values without four-phonon scattering and with one isotope of each element, but is held at 0.12 W/(m K).", "By the fitted force constants, the lowest optical mode at Γ is 15 cm⁻¹, moving the atoms mostly along c, with 58% of its kinetic energy on Pd and 41% on Te; and the lowest mode of the waves that double the cell, at A, is 34 cm⁻¹, moving the atoms mostly perpendicular to c, with 46% of its kinetic energy on Te and 45% on Pd. Under 40 cm⁻¹ the fit can be off by tens of cm⁻¹, and can hide a weak instability. A mode can be low because its atoms are heavy, so these shares needn't show which atom is held most loosely. But a separate calculation by frozen waves gave 3i cm⁻¹ for the lowest optical mode at Γ. So at least one of the two calculations is off there, and the conductivity may be too.", "At 300 K its phonons are strongly damped. Heat then also shifts their frequencies, which is left out, and can change the value by a third or more.", "The fitted force constants give no imaginary phonon.", "Its harmonic spectrum, by frozen waves, leaves it unsettled whether any mode is imaginary. The lowest came out at 3i cm⁻¹ at Γ.", "The remaining notes are on the crystal's structure and ground state.", "The ground state's bands, in r²SCAN, touch or overlap only slightly, and that functional can close a real gap."]}, "run_times": {"this_property": ["Drawing of randomly displaced supercells: 1 s on 4 vCPUs (AMD EPYC).", "r²SCAN single point, 92 runs: from 10 s (24 atoms, 3×3×3 k-mesh) to 48 s (30 atoms, 60 k-points) on 16 vCPUs (AMD EPYC), summing to 33 min.", "r²SCAN single point, 4 runs (18 atoms): from 28 s (3×3×3 k-mesh) to 32 s (36 k-points) on 4 vCPUs (AMD EPYC), summing to 2.0 min.", "phono3py and FourPhonon, phonon Boltzmann transport with three-phonon scattering and randomly sampled four-phonon processes, after a fit of force constants to given forces (6 atoms, 2,025 three-phonon q-points): 4.3 min on 16 vCPUs (AMD EPYC).", "Together these used 10 vCPU-hours."]}}